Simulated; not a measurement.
{"formula": "Ru2Ge3", "space_group": "P-4c2", "property": "relaxed structure and ground state", "method": {"name": "r²SCAN+D3", "program": "dft", "in_general": "The crystal is relaxed with density functional theory in a plane-wave PAW code, using r²SCAN+D3, with spin. That is r²SCAN, a meta-GGA functional, with the D3(BJ) correction for dispersion forces. DFT starts from a learned potential's guess (PET-MAD or PET-OMat) where that lies near the starting structure, and from the starting structure too where the guess goes far. A few collinear magnetic orders are tried wherever a moment survives, and the relaxation keeps the starting symmetry unless such an order lowers it. All this is at 0 K, for perfectly ordered crystals, without zero-point energy, spin–orbit coupling or a Hubbard U. D3 adds an attraction between pairs of atoms, whose strength goes by their elements and their numbers of neighbours. It is used with Becke–Johnson damping and without its three-body term. D4 has one, but its pair terms differ too, since they depend on charges and have other fitted numbers. In the binding between layers, chains or molecules, that difference outweighed the triples in about half of 38 crystals that we compared. For some elements the pairs' strength can change abruptly with the number of neighbours, which put steps of up to 75 meV per atom in the energies of their measured crystals as we scaled the cells. Such steps turned up with Cr, Mn, Fe, Co, Ni, Ge, Mo, Tc, Ru, Pd, In, Sn, W, Re, Tl and Pb, though seldom with some of them."}, "notes": ["The dispersion term of r²SCAN+D3 can change abruptly with an atom's number of neighbours. As we scaled measured crystals' cells, this put steps of up to 5 meV per atom in the energies of some with Ge, and of up to 7 meV per atom in the energies of some with Ru. We didn't check this crystal or its elements' references for such a step. One could make its cell and energy wrong."], "values": {"volume_Å3_per_atom": 15.06, "density_g_per_cm3": 9.26, "formation_energy_eV_per_atom": -0.346, "band_gap_eV": 0.44, "least_direct_gap_eV": 0.44, "magnetic_order": "none"}, "structure": {"cell": {"a": 5.713, "c": 9.227}, "sites": [["Ru", "2a", 0, 0, 0.25], ["Ru", "2d", 0.5, 0.5, 0], ["Ru", "4i", 0, 0.5, 0.124], ["Ge", "4e", 0.3271, 0.3271, 0.25], ["Ge", "8j", 0.1508, 0.283, 0.9142]], "relaxed_in": "r²SCAN+D3", "starting_structure": "a calculated one from the Materials Project", "before_relaxation": {"space_group": "P-4c2", "cell": {"a": 5.739, "c": 9.28}, "sites": [["Ru", "2a", 0, 0, 0.25], ["Ru", "2d", 0.5, 0.5, 0], ["Ru", "4i", 0, 0.5, 0.1235], ["Ge", "4e", 0.3267, 0.3267, 0.25], ["Ge", "8j", 0.1515, 0.2824, 0.9144]]}}, "notes_on_the_results": {"notes": ["Relaxed Ru₂Ge₃: space group P-4c2, 20 atoms in the primitive cell, 15.06 Å³ per atom, 9.26 g/cm³", "Neighbours: Ru1 has 6 Ge (4 at 2.38 and 2 at 2.64 Å) and 4 Ru at 3.08 Å. Ru2 has 8 Ge (4 at 2.48 and 4 at 2.70 Å) and 4 Ru at 3.08 Å. Ru3 has 8 Ge (6 at 2.41 to 2.59 and 2 at 3.07 Å) and 4 Ru at 3.08 Å. Ge1 has 5 Ru (2 at 2.41, 1 at 2.64 and 2 at 2.70 Å) and 3 Ge (1 at 2.79 and 2 at 2.88 Å). Ge2 has 5 Ru (4 at 2.38 to 2.59 and 1 at 3.07 Å) and 4 Ge (1 at 2.88, 1 at 3.02 and 2 at 3.04 Å).", "Formation energy: −0.346 eV per atom, from hcp Ru (space group P6_3/mmc) and Ge (space group Fd-3m).", "Magnetism: no moments survive from a start with parallel spins.", "Band gap (r²SCAN+D3): 0.44 eV, direct, at Γ."]}, "run_times": {"this_calculation": ["r²SCAN+D3 single point, 2 runs (20 atoms): 21 s (128 k-points) and 28 s (36 k-points, spin-polarised) on 4 vCPUs (AMD EPYC).", "r²SCAN+D3 relaxation (20 atoms, 75 k-points, 5 steps): 9 s on 16 vCPUs (AMD EPYC).", "r²SCAN+D3 single point with band energies (20 atoms, 72 k-points, bands at 63 k-points): 17 s on 16 vCPUs (AMD EPYC).", "r²SCAN+D3 single point with band energies, 2 runs (20 atoms, 72 k-points): 15 s (bands at 5 k-points) and 18 s (bands at 12 k-points) on 4 vCPUs (AMD EPYC).", "s-dftd3, D3 dispersion energies at several volumes (20 atoms): 1 s on 4 vCPUs (AMD EPYC).", "Together these used 12 vCPU-minutes."]}}